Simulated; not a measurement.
{"formula": "Sc2BiSb", "space_group": "R-3m", "property": "band gap", "method": {"name": "HSE06, without phonons or spin–orbit coupling, but for the values that name the coupling", "program": "dft", "known_error": "In our tests HSE06 closed several narrow gaps, of up to 0.3 eV, and an optical one of 0.75 eV. A zero can also be false where the real crystal has a lower symmetry."}, "caution": "The crystal's structure or ground state is in some doubt; see the notes after the results.", "values": {"band_gap_eV": 0.0, "band_gap_with_spin_orbit_eV": 0.0}, "structure": {"cell": {"a": 4.185, "c": 20.525}, "sites": [["Sc", "6c", 0, 0, 0.2478], ["Bi", "3a", 0, 0, 0], ["Sb", "3b", 0, 0, 0.5]], "relaxed_in": "r²SCAN+rVV10", "starting_structure": "a calculated one from the Alexandria database"}, "ground_state": {"method": "r²SCAN+rVV10", "program": "dft", "energy_above_hull_meV_per_atom": 7, "band_gap_eV": 0.0, "band_gap_with_spin_orbit_eV": 0.0, "magnetic_order": "none"}, "notes_on_the_results": {"notes": ["When HSE06 is made self-consistent with spin–orbit coupling, there is still no gap.", "The remaining notes are on the crystal's structure and ground state.", "The crystal lies 7 meV per atom above another structure of this formula, one built by analogy with a form of Sc₂CBi, in space group P6_3/mmc."]}, "run_times": {"this_property": ["HSE06 single point with band energies (4 atoms, 196 k-points, bands at 1 k-point): 15 s on 16 vCPUs (Intel Xeon).", "r²SCAN+SOC single point with band energies (4 atoms, 256 k-points, with a search for the band edges over many further k-points): 13 s on 16 vCPUs (Intel Xeon).", "HSE06+SOC single point with band energies (4 atoms, 196 k-points, bands at 2 k-points): 3.0 min on 16 vCPUs (Intel Xeon).", "r²SCAN single point, 2 runs (4 atoms): 6 s (108 k-points) and 21 s (2,048 k-points) on 4 vCPUs (Intel Xeon).", "r²SCAN single point with band energies (4 atoms, 500 k-points, bands at 213 k-points): 28 s on 4 vCPUs (Intel Xeon).", "Together these used 59 vCPU-minutes."]}}